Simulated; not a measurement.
{"formula": "Ba3Mg2", "space_group": "P-3m1", "property": "relaxed structure and formation energy", "method": {"name": "r²SCAN", "program": "dft", "known_error": "On alloys and other crystals with few anions or none in our tests, it missed measured formation enthalpies by 0.05 eV per atom and volumes by 1.5% on average. Its competing phases and elements may have used any of our builds. Put on one zero, their energies agreed within 0.13 meV per atom in nine of ten, but about one magnetic run in fifty ended in another state."}, "notes": ["A learned potential took the relaxation's first steps, and DFT finished it. No distortion of lower symmetry was looked for, except any that an order of spins or orbitals brings, so the crystal may be unstable against one.", "The hull is built from a list of measured and predicted phases of these elements, in the same method. Most of those were relaxed by a learned potential and then loosely by DFT, which in a few left the potential's cell as it was.", "The states at the Fermi level are averaged over about 0.1 eV.", "A label such as Ba1 counts that element's sites, in the structure's order.", "The formation energy is relative to bcc Ba and hcp Mg."], "caution": "Some of these results are doubtful; see the notes after them.", "structure": {"cell": {"a": 6.134, "c": 7.592}, "sites": [["Ba", "1a", 0, 0, 0], ["Ba", "2d", "1/3", "2/3", 0.3424], ["Mg", "2d", "1/3", "2/3", 0.8671]], "relaxed_in": "r²SCAN", "before_relaxation": {"source": "a calculated one from the Alexandria database", "space_group": "P-3m1", "cell": {"a": 6.149, "c": 7.557}, "sites": [["Ba", "1a", 0, 0, 0], ["Ba", "2d", "1/3", "2/3", 0.3389], ["Mg", "2d", "1/3", "2/3", 0.8607]]}}, "values": {"formation_energy_eV_per_atom": 0.021, "energy_above_hull_meV_per_atom": 79, "cohesive_energy_eV_per_atom": 1.89, "band_gap_eV": 0.0, "states_at_fermi_level_per_eV_per_atom": 1.01, "unenhanced_sommerfeld_coefficient_mJ_per_K2_per_mol_of_atoms": 2.39, "density_g_per_cm3": 3.09, "volume_Å3_per_atom": 49.49, "magnetic_order": "ferromagnetic", "kind_of_order_is_decided_in_this_method": false, "net_moment_μB_per_formula_unit": 0.57, "dimensions_of_bonding": 3, "is_polar": false, "nearest_neighbours_Å": {"Ba–Mg": 3.61}, "neighbours": {"Ba1": "6 Mg at 3.68 Å and 6 Ba at 4.39 Å", "Ba2": "5 Mg (1 at 3.61, 3 at 3.88 and 1 at 3.98 Å) and 6 Ba (3 at 4.27 and 3 at 4.39 Å)", "Mg": "8 Ba at 3.61 to 3.98 Å"}, "lowest_mixture_of_other_formulas": [{"formula": "BaMg2", "space_group": "P6_3/mmc", "share_of_atoms": 0.6, "formation_energy_eV_per_atom": -0.097, "structure_is_from": "the Materials Project"}, {"formula": "Ba", "share_of_atoms": 0.4}], "energy_above_that_mixture_meV_per_atom": 79}, "notes_on_the_results": {"notes": ["Another structure of this formula, one from Alexandria in space group P4/mmm, lies 58 meV per atom below the crystal. That structure has a formation energy of −0.037 eV per atom and 47.0 Å³ per atom, and is listed with 10 atoms in its primitive cell. On its own mesh of k-points, that structure's gap is zero in r²SCAN.", "The magnetic order is undecided, since a rougher run with opposed spins, which are slight within the atomic spheres, ended near or below parallel spins and wasn't followed up. DFT often gives a metal weak moments that the real one lacks, so this one's may not be real."]}, "run_times": {"relaxation_and_ground_state": ["The learned potential PET-MAD, first guess at the structure, which DFT may not use (5 atoms): 11 s on 4 vCPUs (Intel Xeon).", "r²SCAN single point, 8 runs: from 8 s (5 atoms, 144 k-points, light settings) to 23 s (5 atoms, 144 k-points, spin-polarised, light settings) on 4 vCPUs (Intel Xeon), summing to 2.0 min.", "r²SCAN single point (10 atoms, 72 k-points, spin-polarised, light settings): 7 s on 16 vCPUs (AMD EPYC).", "r²SCAN relaxation, 3 runs (5 atoms): from 15 s (448 k-points, 5 steps) to 29 s (448 k-points, spin-polarised, 4 steps) on 16 vCPUs (Intel Xeon), summing to 64 s.", "r²SCAN single point with band energies (5 atoms, 448 k-points, bands at 117 k-points, spin-polarised): 14 s on 16 vCPUs (Intel Xeon).", "Together these used 31 vCPU-minutes."]}}